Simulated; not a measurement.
{"formula": "Pt2MnGe", "space_group": "Cmcm", "property": "plasma frequency and Fermi velocity", "method": {"name": "r²SCAN", "program": "The DFT code and BoltzTraP2 26.3.1", "known_error": "In our tests on 28 metals, its plasma frequencies missed the measured ones by 13% in the median and were mostly too high, most of all in the magnets Fe and FeSn, at 1.7 and 2.6 times the measured."}, "notes": ["BoltzTraP2 interpolated the bands from 700 irreducible k-points. The sums over the Fermi surface are at 300 K, without spin–orbit coupling. The plasma frequency is Drude's, unscreened. All electrons are taken to have one mean free path λ, which isn't calculated. Correlations that make electrons heavier are left out.", "These are the figures of the magnetic order that is given, and can change much with that order.", "The remaining notes are on the crystal's structure and ground state.", "r²SCAN can give a metal moments that are too large, or that the real one lacks, and can choose the wrong order."], "caution": "The crystal's structure or ground state is in some doubt; see the notes after the results.", "structure": {"cell": {"a": 3.367, "b": 10.52, "c": 7.067}, "sites": [["Pt", "8f", 0, 0.1277, 0.0427], ["Mn", "4c", 0, 0.4704, 0.25], ["Ge", "4c", 0, 0.7443, 0.25]], "relaxed_in": "r²SCAN", "starting_structure": "a calculated one from the Alexandria database"}, "values": {"plasma_frequency_eV": 4.6, "rms_fermi_velocity_1e5_m_per_s": 7.17, "resistivity_times_mean_free_path_1e-16_ohm_m2": 17.9, "lowest_plasma_frequency_eV": 3.57, "highest_plasma_frequency_eV": 5.64, "resistivity_times_mean_free_path_along_best_axis_1e-16_ohm_m2": 11.8, "resistivity_times_mean_free_path_along_worst_axis_1e-16_ohm_m2": 28.3, "spin_polarisation_of_current_percent": 45}, "ground_state": {"method": "r²SCAN", "program": "dft", "energy_above_hull_meV_per_atom": 79, "magnetic_order": "ferromagnetic", "kind_of_order_is_decided_in_this_method": false}, "notes_on_the_results": {"notes": ["The plasma frequency is 5.64 eV along a, 4.35 along c and 3.57 along b, with a root mean square of 4.60.", "The resistivity times λ is 11.8 × 10⁻¹⁶ Ω m² along a, 20.8 along c and 28.3 along b, with a harmonic mean of 17.9.", "The mean plasma frequency is 3.91 eV for the majority spin and 2.42 eV for the minority spin, which add in squares. In these sums the two spins have 0.15 and 0.09 states per eV and atom, with root-mean-square velocities of 7.69 and 6.20 × 10⁵ m/s. With one relaxation time, the current's spin polarisation is 45%, in favour of the majority spin.", "The remaining notes are on the crystal's structure and ground state.", "The magnetic order is undecided, since the lowest states are too close to rank with confidence."]}, "run_times": {"this_property": ["r²SCAN single point with band energies, 6 runs (8 atoms, 800 k-points, spin-polarised): from 13 s (bands at 350 k-points) to 2.0 min (bands at 320 k-points) on 16 vCPUs, summing to 3.4 min.", "BoltzTraP2, band interpolation and Boltzmann transport, 3 runs (8 atoms, 10 bands): from 12 s (120 irreducible k-points) to 14 s (285 irreducible k-points) on 4 vCPUs (Intel Xeon), summing to 39 s.", "Together these used 56 vCPU-minutes."]}}